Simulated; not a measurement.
{"formula": "Cs2Sb", "space_group": "Pnma", "property": "effective masses", "method": {"name": "r²SCAN+rVV10 without spin–orbit coupling or phonons, as the bare bands' conductivity masses, averaged over each edge's carriers at 300 K", "program": "The DFT code and BoltzTraP2 26.3.1", "known_error": "In our tests against HSE06 with spin–orbit coupling, r²SCAN's mean masses were 8% off for the electrons of 12 semiconductors and 13% off for the holes of nine, which were mostly too light."}, "notes": ["A carrier's mass is the harmonic mean over directions.", "The distance to the next band is the least at one k-point, among the states within 0.1 eV of the edge.", "Spin–orbit coupling on its heavy atoms can change the masses markedly.", "Coordinates of k are in the reciprocal axes of the conventional cell.", "The remaining notes are on the crystal's structure and ground state.", "Without spin–orbit coupling, a narrow gap in r²SCAN+rVV10 of a compound of Sb, Te, Hg or Tl can be too wide as well as too narrow."], "caution": "The crystal's structure or ground state is in some doubt; see the notes after the results.", "values": {"electron_mass_mₑ": 0.47, "electron_masses_by_direction_mₑ": {"along b": 0.37, "along c": 0.41, "along a": 0.84}, "electron_density_of_states_mass_mₑ": 0.5, "effective_density_of_conduction_states_at_300_K_per_cm3": 8.9e+18, "conduction_bottom_at": "Γ", "distance_to_the_next_conduction_band_eV": 0.33, "hole_mass_mₑ": 2.4, "hole_masses_by_direction_mₑ": {"along a": 1.2, "along b": 3.3, "along c": 6.7}, "hole_density_of_states_mass_mₑ": 5.2, "effective_density_of_valence_states_at_300_K_per_cm3": 3e+20, "valence_top_at": "near k = (0.37, 0.26, 0)", "distance_to_the_next_valence_band_eV": 0.0}, "structure": {"cell": {"a": 16.051, "b": 6.346, "c": 11.129}, "sites": [["Cs", "4c", 0.0048, 0.25, 0.1727], ["Cs", "4c", 0.207, 0.25, 0.9123], ["Cs", "4c", 0.255, 0.25, 0.245], ["Cs", "4c", 0.4416, 0.25, 0.918], ["Sb", "4c", 0.1665, 0.25, 0.569], ["Sb", "4c", 0.347, 0.25, 0.5959]], "relaxed_in": "r²SCAN+rVV10", "starting_structure": "a measured one from the Crystallography Open Database"}, "ground_state": {"method": "r²SCAN+rVV10", "program": "dft", "energy_above_hull_meV_per_atom": 0, "magnetic_order": "none"}, "notes_on_the_results": {"notes": ["The remaining notes are on the crystal's structure and ground state.", "Learned potentials relaxed some other structures of this formula and put them higher, and DFT didn't calculate them, so one may still be lower."]}, "run_times": {"this_property": ["r²SCAN+rVV10 single point with band energies, 7 runs (24 atoms, 24 k-points): from 12 s (bands at 1 k-point) to 2.7 min (bands at 320 k-points) on 16 vCPUs (AMD EPYC), summing to 10 min.", "BoltzTraP2, band interpolation and Boltzmann transport (24 atoms, 10 bands, 577 irreducible k-points): 6 s on 4 vCPUs (Intel Xeon).", "Together these used 2.7 vCPU-hours."]}}